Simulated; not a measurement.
{"formula": "CaTi(SO4)3", "space_group": "R3c", "property": "surface energy and band edges", "of": {"face": "(1 1 -2 3)", "terminations": ["2 O, with O at 0.84 Å, O at 0.96 Å, S at 1.12 Å, half a plane of O at 1.23 Å, CaSO2 (out of CaSO3) at 1.46 Å, O (out of SO) at 1.72 Å, TiSO3 at 1.99 Å, O at 2.17 Å, SO2 at 2.29 Å, SO3 at 2.65 Å and CaO2 at 3.34 Å beneath it as cut", "O, with S (out of SO) at 1.35 Å, O (out of CaSO3) at 1.51 Å, half a plane of O at 1.75 Å, O at 2.30 Å, O at 2.79 Å, Ti at 2.88 Å and CaO2 at 3.47 Å beneath it as cut"]}, "method": {"name": "r²SCAN on a slab", "program": "dft"}, "notes": ["The cut isn't flat, but goes round some atoms.", "The cut breaks 3.8 Ca–O (2.29 to 2.31 Å) and 3.8 Ti–O (1.94 to 1.98 Å) bonds per nm², for the two new faces together.", "The slab's two sides differ, so its energy and stress are their means, and any pair of numbers is in the order of the terminations.", "The slab is bare and stoichiometric. A learned potential (PET-OMat) chose its cut.", "The remaining notes are on the crystal's structure and ground state.", "The gap in r²SCAN is typically 20 to 30% too narrow, by our tests."], "caution": "Some of these results are doubtful; see the notes after them.", "values": {"mean_surface_energy_J_per_m2": null, "ionisation_energy_eV": null, "electron_affinity_eV": null}, "structure": {"cell": {"a": 8.645, "c": 23.01}, "sites": [["Ca", "6a", 0, 0, -0.0001], ["Ti", "6a", 0, 0, 0.2135], ["S", "18b", 0.0842, 0.3671, 0.282], ["O", "18b", 0.0292, 0.207, 0.5674], ["O", "18b", 0.0299, 0.2696, 0.9712], ["O", "18b", 0.1026, 0.21, 0.2629], ["O", "18b", 0.2201, 0.4518, 0.3302]], "relaxed_in": "r²SCAN", "starting_structure": "a calculated one from the Materials Project", "slab": {"atoms": 170, "thickness_A": 18.8, "surface_cell": {"a": 9.15, "b": 14.97, "gamma": 74.2}}}, "ground_state": {"method": "r²SCAN", "program": "dft", "energy_above_hull_meV_per_atom": 0, "magnetic_order": "none"}, "notes_on_the_results": {"notes": ["As cut, the slab has an electric field inside, from a polar cut or from charge that passes between its sides, and it wasn't relaxed. Another termination of this face needn't have one. Such a field tilts a slab's levels, and makes its energy depend on its thickness. So its figures are unreliable, and none is given as a value."], "on_the_method": {"known_error": "None applies, since it gives no value."}}, "run_times": {"this_property": ["The learned potential PET-OMat, first guess at the structure, which DFT may not use (34 atoms): 10 s on 4 vCPUs (Intel Xeon).", "The learned potential PET-OMat, screening and relaxations of candidate slabs, 6 runs: from 4.2 min (at most 128 atoms, 1 face) to 17 min (at most 128 atoms, 8 faces) on 16 vCPUs (AMD EPYC), summing to 55 min.", "r²SCAN single point, 19 runs: from 16 s (34 atoms, 42 k-points) to 12 min (170 atoms, 24 k-points, cell with vacuum) on 16 vCPUs (AMD EPYC), summing to 63 min.", "r²SCAN single point, 4 runs (34 atoms, 36 k-points): 22 to 53 s each on 4 vCPUs (AMD EPYC), summing to 2.2 min.", "r²SCAN relaxation in a fixed cell, 2 runs (4 k-points, cell with vacuum): 2.5 min (102 atoms, 14 steps) and 2.6 min (170 atoms, 10 steps) on 16 vCPUs.", "r²SCAN single point with band energies (170 atoms, 6 k-points, bands at 14 k-points, cell with vacuum): 3.9 min on 16 vCPUs (AMD EPYC).", "r²SCAN single point with band energies, 2 runs (34 atoms, bands at 1 k-point): 14 s (16 k-points) and 19 s (25 k-points) on 4 vCPUs (AMD EPYC).", "HSE06 single point (34 atoms, 25 k-points): 34 s on 16 vCPUs (AMD EPYC).", "Together these used 34 vCPU-hours.", "These runs were for 7 cuts of its faces together."]}}